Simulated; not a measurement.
{"property": "XPS core-level shifts at a defect", "host": "zinc-blende AlAs", "formula": "AlAs", "space_group": "F-43m", "defect": "O on a site of As next to Si on a site of Al", "symbol": "O_As–Si_Al(0)", "charge": 0, "series": ["Core-level shifts of Si in zinc-blende AlAs", "Core-level shifts of O in zinc-blende AlAs", "Core-level shifts of the host's atoms around a guest on a site of As next to Si on a site of Al in zinc-blende AlAs"], "method": "Every value is calculated by DFT, and not measured, in the plane-wave PAW program VASP 6.6.1. The cell has 216 sites, on a lattice from r²SCAN in our DFT code, with one mean-value k-point, a cutoff of 410 eV and the PAW files Al_GW, As_GW, O and Si_GW. The start is the lowest state of this charge in an earlier search of many sites, shapes and spins, in r²SCAN and HSE06. Its relaxation is in the meta-GGA r²SCAN, as a closed shell. That state's bonds, charges and core levels are used to choose at most three atoms, within 5.5 Å of the defect. On that structure, r²SCAN, the screened hybrid HSE06 and the GGA PBEsol give each one's binding energy as the difference of two total energies (ΔSCF), without and with a whole core hole. Its electron leaves the cell, the valence electrons relax, and the atoms and the other core electrons are held. The hole has no spin, and there is no spin–orbit coupling. Such an energy holds a constant of the PAW file, so only its shift is given, from a reference in the same supercell. Our own code aligns each cell with the perfect one by its far atoms' core levels, and takes out the potential of a charged defect's images, as Kumagai and Oba's point charges (Phys. Rev. B 89, 195205) in the crystal's calculated static permittivity. Bader charges are from critic2, with the smooth valence density summed in the whole density's basins, so they can differ from all-electron ones. The warm-ups start from neutral atoms' density, which in a charged cell draws a harmless warning from VASP's mixer (BRMIX).", "definitions": "A positive shift is to a higher binding energy. It's that between two peaks of one sample, with one Fermi level, in the limit of few defects. A defect that moves the Fermi level also moves all the peaks together, which isn't counted. A charged defect's own potential is counted, with no screening by free carriers or by a nearby defect of the other sign. The initial-state part is from the Kohn–Sham core level in the ground state, and the screening part is the rest, which is negative where the electrons screen the hole better than at the reference. The final state is the one that an SCF with a closed shell reached, and there are no satellites, widths or intensities. Few atoms lie beside a dilute defect, so a shift doesn't show that its peak could be seen. A small v is a vacancy.", "lab_check": "This method missed its lab check, whose mark was a mean miss of 25%. On 36 shifts of a host's atom with one or two known bonds changed, r²SCAN's mean miss was 0.63 eV, or 56% of the measured shifts' mean size (59% in HSE06 and 52% in PBEsol). Of the 34 that were measured at 0.3 eV or more, it gave 33 the right sign and 1 almost no shift, but it gave the smaller shift of Si–H in silicon the wrong sign. All are lines of O, C, Si, Ge or As, so no metal's line was checked, and none was measured at a lone defect in a bulk crystal. They are of the same bond at a surface, at an interface or in a film, where its strain, screening and charge differ. Our shift was too large in 13 of the 14 where our defect was charged (mostly O–H), and too small in 15 of the 22 where it was neutral. On 6 shifts between two forms of a guest, mostly in heavily doped or implanted samples, r²SCAN's mean miss was 2.55 eV (89%), with every sign right. Most of that miss is from two shifts in SiO₂ between forms of opposite charge, which it made about 2.5 times too large.", "known_error": "In our tests in r²SCAN, a cell about twice as large moved 35 shifts at 16 charged defects by a mean 0.02 eV (1.5% of their mean size) and at most 0.08, and 12 shifts at 6 neutral ones by a mean 0.04 eV (6%) and at most 0.15, at a deep defect in silicon. A cutoff of 600 eV with harder PAW files for the light elements moved 20 shifts by a mean 0.01 eV (0.7%). Like atoms' core levels in the perfect cells differ by up to 0.04 eV, and mostly by under 0.01, so a shift of under 0.1 eV means little. Searching 61 defects again, with three times the random moves, found a lower state at 7 of their 183 stable charges (4%).", "notes": ["With one k-point, atoms that should be alike beside a deep defect in silicon can differ in their places and shifts, and the most shifted of them is the one given. This host has shown the same error.", "In our tests on a few gas molecules, the frozen core of this PAW file for Si made Si 2p shifts about 10% larger than all-electron ΔSCF's in PySCF with bonds to F or Cl, and about 20% with bonds to O.", "In our tests on a few gas molecules, the frozen core of this PAW file for Al put two Al 2p shifts a mean 0.15 eV (12%) off all-electron ΔSCF's in PySCF."], "lines": [{"line": "Si 2p", "atom": "Si1", "which": "the defect's own Si", "neighbours_in_r²SCAN": "3 As at 2.44 Å", "Bader_charge_in_r²SCAN_e": 0.64, "against": "the line of Si_Al(+1) in the same crystal", "shift_eV": {"r²SCAN": -1.66, "HSE06": -1.64, "PBEsol": -1.44}, "agreement_between_methods": "The three methods agree on the sign. They span 0.22 eV, or 14% of their mean size.", "parts_in_r²SCAN_eV": {"initial_state": -1.7, "screening": 0.04}, "alignment_and_images_included_in_r²SCAN_eV": -0.26, "reference_sites_in_r²SCAN": [{"neighbours": "4 As at 2.39 Å"}]}, {"line": "O 1s", "atom": "O2", "which": "the defect's own O", "neighbours_in_r²SCAN": "3 Al at 1.89 Å", "Bader_charge_in_r²SCAN_e": -1.75, "against": "the line of O_As(+1) in the same crystal", "shift_eV": {"r²SCAN": -0.69, "HSE06": -0.68, "PBEsol": -0.61}, "agreement_between_methods": "The three methods agree on the sign. They span 0.08 eV, or 12% of their mean size.", "parts_in_r²SCAN_eV": {"initial_state": -0.73, "screening": 0.04}, "alignment_and_images_included_in_r²SCAN_eV": -0.22, "reference_sites_in_r²SCAN": [{"neighbours": "3 Al at 1.93 Å", "Bader_charge_e": -1.73}]}, {"line": "Al 2p", "atom": "Al5", "which": "the Al whose bonds the defect changes most, or one of several such, which is on or near a site of its own, 1.9 Å from the nearest part of the defect", "neighbours_in_r²SCAN": "1 O at 1.89 Å and 3 As at 2.46 to 2.52 Å", "Bader_charge_in_r²SCAN_e": 2.1, "against": "the line of Al in the perfect crystal", "shift_eV": {"r²SCAN": 0.84, "HSE06": 0.85, "PBEsol": 0.75}, "agreement_between_methods": "The three methods agree on the sign. They span 0.10 eV, or 12% of their mean size.", "parts_in_r²SCAN_eV": {"initial_state": 0.69, "screening": 0.15}, "alignment_and_images_included_in_r²SCAN_eV": -0.03, "reference_sites_in_r²SCAN": [{"neighbours": "4 As at 2.46 Å", "Bader_charge_e": 1.99}]}], "structure_in_r²SCAN": {"shape": "One Si lies on a 4-fold site of Al, with 3 As at 2.44 Å. One O lies 0.84 Å from a 4-fold site of As, with 3 Al at 1.89 Å. Those two atoms are 3.16 Å apart.", "largest_force_eV_per_Å": 0.02, "triplet_above_the_closed_shell_at_this_structure_and_k_point_eV": 1.77, "nearest_and_most_shifted_atoms": {"columns": "atom, x, y and z (Å from the defect's middle), Bader charge (e), and initial-state shift (eV; Al 2p, As 3d, O 1s and Si 2p) from its own site in the perfect crystal, or for one of the defect's own atoms from its reference", "rows": ["Si1 0.912 0.911 -0.912 +0.64 -1.70", "O2 -0.912 -0.911 0.912 -1.75 -0.73", "Al3 -1.706 0.606 1.706 +2.10 +0.69", "Al4 -1.706 -1.705 -0.606 +2.10 +0.69", "Al5 0.607 -1.706 1.707 +2.10 +0.69", "As6 2.411 2.412 0.295 -1.74 +0.15", "As7 2.412 -0.295 -2.413 -1.74 +0.15", "As8 -0.295 2.412 -2.411 -1.74 +0.14", "As9 -3.270 -0.468 3.270 -1.99 -0.05", "As10 -3.270 -3.270 0.468 -1.99 -0.05", "As11 -0.468 -3.271 3.271 -1.99 -0.06", "As12 2.263 -0.437 3.128 -1.97 +0.09", "As13 -0.438 2.264 3.128 -1.97 +0.09", "As14 2.263 -3.128 0.437 -1.97 +0.09", "As15 -3.129 2.264 0.439 -1.97 +0.08", "As16 -3.129 -0.438 -2.263 -1.97 +0.08", "As17 -0.438 -3.128 -2.264 -1.97 +0.09"]}, "references": {"O_As(+1)": "One O lies 0.59 Å from a 4-fold site of As, with 3 Al at 1.93 Å.", "Si_Al(+1)": "One Si lies on a 4-fold site of Al, with 4 As at 2.39 Å."}, "primitive_cell_Å": ["2.8394 -2.8394 0.0000", "-2.8394 0.0000 -2.8393", "2.8394 2.8394 0.0000"], "supercell_matrix": [[-3, -6, -3], [-3, 0, 3], [-3, 0, -3]], "nearest_image_Å": 17}, "run_times": ["r²SCAN relaxation in VASP, with core levels and a triplet's single point, 3 runs (216 atoms): 799 to 1,642 s each on 16 vCPUs (AMD EPYC).", "r²SCAN relaxation of the perfect cell in VASP, with core levels (216 atoms): 523 s on 16 vCPUs (AMD EPYC).", "r²SCAN single point in VASP, and its Bader charges in critic2, 4 runs (216 atoms): 444 to 813 s each on 16 vCPUs (AMD EPYC).", "r²SCAN single points without a core hole and with each, in VASP, from a semilocal warm-up, 5 runs (216 atoms): 763 to 1,562 s each on 16 vCPUs (AMD EPYC, Intel Xeon).", "HSE06 single point without a core hole, in VASP, from a semilocal warm-up, 4 runs (216 atoms): 1,238 to 2,071 s each on 16 vCPUs (AMD EPYC, Intel Xeon).", "HSE06 single point with a core hole, in VASP, from a semilocal warm-up, 7 runs (216 atoms): 1,151 to 2,755 s each on 16 vCPUs (AMD EPYC, Intel Xeon).", "PBEsol single points without a core hole and with each, in VASP, from a semilocal warm-up, 5 runs (216 atoms): 350 to 808 s each on 16 vCPUs (AMD EPYC, Intel Xeon).", "PBEsol single point without a core hole, in VASP, from a semilocal warm-up (216 atoms): 235 s on 16 vCPUs (AMD EPYC)."]}